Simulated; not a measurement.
{"formula": "Li2PdIn", "space_group": "F-43m", "property": "plasma frequency and Fermi velocity", "method": {"name": "r²SCAN", "program": "The DFT code and BoltzTraP2 26.3.1", "known_error": "In our tests on 28 metals, its plasma frequencies missed the measured ones by 13% in the median and were mostly too high, most of all in the magnets Fe and FeSn, at 1.7 and 2.6 times the measured."}, "notes": ["BoltzTraP2 interpolated the bands from 120 irreducible k-points. The sums over the Fermi surface are at 300 K, without spin–orbit coupling. The plasma frequency is Drude's, unscreened. All electrons are taken to have one mean free path λ, which isn't calculated. Correlations that make electrons heavier are left out."], "values": {"plasma_frequency_eV": 7.34, "rms_fermi_velocity_1e5_m_per_s": 9.67, "resistivity_times_mean_free_path_1e-16_ohm_m2": 9.04}, "structure": {"cell": {"a": 6.356}, "sites": [["Li", "4a", 0, 0, 0], ["Li", "4c", 0.25, 0.25, 0.25], ["Pd", "4b", 0.5, 0.5, 0.5], ["In", "4d", 0.75, 0.75, 0.75]], "relaxed_in": "r²SCAN", "starting_structure": "a calculated one from the Materials Project"}, "ground_state": {"method": "r²SCAN", "program": "dft", "energy_above_hull_meV_per_atom": 0, "magnetic_order": "none"}, "run_times": {"this_property": ["r²SCAN single point with band energies, 3 runs (4 atoms, 9×9×9 k-mesh): from 6 s (bands at 56 k-points) to 13 s (bands at 320 k-points) on 4 vCPUs (AMD EPYC), summing to 26 s.", "BoltzTraP2, band interpolation and Boltzmann transport, 2 runs (4 atoms, 3 bands): 7 s (56 irreducible k-points) and 7 s (120 irreducible k-points) on 4 vCPUs (AMD EPYC).", "Together these used 2.7 vCPU-minutes."]}}